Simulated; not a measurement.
{"formula": "YVSb3", "space_group": "Pbcm", "property": "Mössbauer parameters", "of": {"nucleus": "121Sb"}, "method": {"name": "r²SCAN", "program": "dft", "known_error": "In our tests its isomer shifts missed 16 measured ones by 0.5 mm/s on average, and its quadrupole couplings missed 83 measured ones of various elements, three of them Sb's, by 10% in the median."}, "notes": ["The parameters are for atoms at rest. Velocities are for the γ ray of 37.13 keV. The coupling is eQVzz, for the ground level's tabulated quadrupole moment Q of −543 mb (Stone, IAEA, INDC(NDS)-0833, 2021). A site's number counts its element's sites in the structure's order.", "The hyperfine field rests on the calculated magnetic order, leaves out its orbital and dipolar parts, and isn't given as a value. At Sb in Pd₂MnSb it was 15% too large (Phys. Rev. C 13, OSTI 7362589).", "The isomer shift is against InSb, from the density at the nucleus by a straight line that is fitted to the measured shifts of 16 sites. In our tests that line put InSb itself at +0.47 mm/s, and not at zero. How well it ranks similar crystals hasn't been tested.", "Spin–orbit coupling is left out, which can move the gradients at and beside Sb. In our tests it moved some heavy elements' by next to nothing, and Bi's in Bi₂Se₃ by over half.", "The gradients are those of the magnetic state, whose order, uneven filling of the orbitals or slight distortion can give a site a gradient or an asymmetry that the structure's symmetry forbids.", "The remaining notes are on the crystal's structure and ground state.", "r²SCAN can give a metal moments that are too large, or that the real one lacks, and can choose the wrong order."], "values": {"sites": {"Sb1": {"isomer_shift_mm_per_s": -1.08, "quadrupole_coupling_mm_per_s": 14.96, "Vzz_1e21_V_per_m2": -34.1, "asymmetry": 0.06, "Vzz_axis": "along a", "contact_hyperfine_field_T": null}, "Sb2": {"isomer_shift_mm_per_s": 0.66, "quadrupole_coupling_mm_per_s": -12.22, "Vzz_1e21_V_per_m2": 27.9, "asymmetry": 0.14, "Vzz_axis": "at 88° to its shortest bond (to V)", "contact_hyperfine_field_T": null}, "Sb3": {"isomer_shift_mm_per_s": -0.07, "quadrupole_coupling_mm_per_s": -8.22, "Vzz_1e21_V_per_m2": 18.7, "asymmetry": 0.8, "Vzz_axis": "at 62° to its shortest bond (to V)", "contact_hyperfine_field_T": null}}, "mean_isomer_shift_mm_per_s": -0.16}, "structure": {"cell": {"a": 12.857, "b": 6.279, "c": 6.024}, "sites": [["Y", "4d", 0.188, 0.0077, 0.25], ["V", "4c", 0.6027, 0.25, 0], ["Sb", "4c", 0.9967, 0.25, 0], ["Sb", "4d", 0.2734, 0.4835, 0.25], ["Sb", "4d", 0.4351, 0.1082, 0.25]], "relaxed_in": "r²SCAN", "starting_structure": "a calculated one from the Alexandria database"}, "ground_state": {"method": "r²SCAN", "program": "dft", "energy_above_hull_meV_per_atom": 36, "magnetic_order": "antiferromagnetic"}, "notes_on_the_results": {"notes": ["At Sb1 the calculation gives a contact hyperfine field of size 1.8 T.", "At Sb2 the calculation gives a contact hyperfine field of zero.", "At Sb3 the calculation gives a contact hyperfine field of zero.", "By Löwdin's projections, Sb1's valence shell holds 1.66 s and 3.45 p electrons, of which the p orbital along the axis of Vzz holds 1.39 electrons, and the two across it 1.03 each on average; Sb2's valence shell holds 1.61 s and 3.74 p electrons, of which the p orbital along the axis of Vzz holds 1.09 electrons, and the two across it 1.33 each on average; Sb3's valence shell holds 1.66 s and 3.53 p electrons, of which the p orbital along the axis of Vzz holds 1.05 electrons, and the two across it 1.24 each on average. These counts move charge from anions to cations, so they compare only between sites with like neighbours, and to about 0.03 electron. In our tests such counts followed large changes of a gradient, but not always those of about 10%. In a few test crystals an s electron was worth about −19 mm/s of shift, and a p electron +1."]}, "run_times": {"this_property": ["r²SCAN single point with electric field gradients, 2 runs (20 atoms, spin-polarised): 89 s (180 k-points) and 5.0 min (432 k-points) on 16 vCPUs.", "r²SCAN single point (20 atoms, 180 k-points, spin-polarised): 2.8 min on 16 vCPUs (Intel Xeon).", "Together these used 2.5 vCPU-hours."]}}